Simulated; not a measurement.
{"series": "Capture at the (-1/-2) level of H_i in Hf₀.₅Zr₀.₅O₂ in hafnia's polar orthorhombic form, with Hf and Zr in alternate (001) planes, alone and with a neighbouring defect", "what_changes": "the neighbour", "about": "These values are gathered from the members' own records, and the series may have further members that aren't given here. A pair of members is compared in the methods that have both. The methods disagree on it if two put it in opposite orders, each by more than any stated margin, and it's otherwise too close to tell if one is within that margin. Signs are counted likewise. A percentage is null where the mean size is within the margin. Agreement between methods doesn't show that they're right.", "quantities": [{"quantity": "the level above the valence band, in eV", "methods_and_checks": ["DFT, in supercells of 120 to 224 sites, with the screened hybrid HSE06, r²SCAN with 1/ε∞ of exact exchange (DD-r²SCAN), the middle-range hybrid HISS and plain r²SCAN. Each has its own band edges and its own curves, along the line between the two charges' minima. A small v is a vacancy. HSE06's levels passed their lab check, missing 55 measured ones, mostly in Si, Ge and GaN, by 0.13 eV on average (10% of the gap), while HISS's and r²SCAN's failed it. HSE06's differences within a host missed by 0.14 eV, nearly their own mean size, its only three in oxides were about 0.4 eV too shallow, and no gate oxide or silicon nitride was checked."], "members": [{"member": "F_O–H_i", "note": "It lies on site 1 of O's 4 kinds (1 Hf and 2 Zr at a mean 2.11 Å in the crystal). -1 is never the stable charge. Its own record has further notes.", "HSE06": 4.95, "DD-r²SCAN": 5.43, "HISS": 5.83, "r²SCAN": 4.18}, {"member": "Sc_Hf–H_i", "note": "-1 is never the stable charge. Its own record has further notes.", "HSE06": 3.02, "DD-r²SCAN": 3.34, "HISS": 3.59, "r²SCAN": 2.24}, {"member": "Ti_Hf–H_i", "note": "-1 is never the stable charge. Its own record has further notes.", "HSE06": 3.9, "DD-r²SCAN": 4.17, "HISS": 4.14, "r²SCAN": 3.42}, {"member": "Ga_Hf–H_i", "note": "-1 is never the stable charge. Its own record has further notes.", "HSE06": 3.42, "DD-r²SCAN": 3.74, "HISS": 4.02, "r²SCAN": 2.57}], "agreement": {"margin": 0.03, "all methods": {"on_each_member's_sign": {"agree": 4, "disagree": 0}, "on_each_pair's_order": {"agree": 6, "disagree": 0}}, "DD-r²SCAN against HSE06": {"on_each_member's_sign": {"agree": 4, "disagree": 0}, "on_each_pair's_order": {"agree": 6, "disagree": 0}, "mean_difference": 0.347, "mean_absolute_difference_as_percent_of_the_mean_size": 9.1, "mean_absolute_difference_in_changes_between_members_as_percent_of_their_mean_size": 10.0}, "HISS against HSE06": {"on_each_member's_sign": {"agree": 4, "disagree": 0}, "on_each_pair's_order": {"agree": 6, "disagree": 0}, "mean_difference": 0.572, "mean_absolute_difference_as_percent_of_the_mean_size": 15.0, "mean_absolute_difference_in_changes_between_members_as_percent_of_their_mean_size": 31.1}, "r²SCAN against HSE06": {"on_each_member's_sign": {"agree": 4, "disagree": 0}, "on_each_pair's_order": {"agree": 6, "disagree": 0}, "mean_difference": -0.72, "mean_absolute_difference_as_percent_of_the_mean_size": 18.8, "mean_absolute_difference_in_changes_between_members_as_percent_of_their_mean_size": 17.9}}}, {"quantity": "the mean of the two charges' relaxation energies, in eV", "methods_and_checks": ["DFT, in supercells of 120 to 224 sites, with the screened hybrid HSE06, r²SCAN with 1/ε∞ of exact exchange (DD-r²SCAN), the middle-range hybrid HISS and plain r²SCAN. Each has its own band edges and its own curves, along the line between the two charges' minima. A small v is a vacancy. These missed their lab check: 20 in HSE06, mostly in GaN, were too large by 0.17 eV on average (53% of their mean), as an offset and not a factor, though changes within a host were good to 28%."], "members": [{"member": "F_O–H_i", "note": "It lies on site 1 of O's 4 kinds (1 Hf and 2 Zr at a mean 2.11 Å in the crystal). -1 is never the stable charge. Its own record has further notes. HSE06's, DD-r²SCAN's, HISS's and r²SCAN's rest on an extended curve.", "HISS": 1.9}, {"member": "Sc_Hf–H_i", "note": "-1 is never the stable charge. Its own record has further notes.", "DD-r²SCAN": 2.77}, {"member": "Ti_Hf–H_i", "note": "-1 is never the stable charge. Its own record has further notes.", "HSE06": 1.04, "DD-r²SCAN": 1.07, "HISS": 1.16, "r²SCAN": 0.91}, {"member": "Ga_Hf–H_i", "note": "-1 is never the stable charge. Its own record has further notes.", "HSE06": 2.36, "DD-r²SCAN": 2.48, "HISS": 2.66, "r²SCAN": 2.11}]}, {"quantity": "the classical barrier to capturing an electron, in eV, where the level is in the gap and the curves give one under 2.5", "methods_and_checks": ["DFT, in supercells of 120 to 224 sites, with the screened hybrid HSE06, r²SCAN with 1/ε∞ of exact exchange (DD-r²SCAN), the middle-range hybrid HISS and plain r²SCAN. Each has its own band edges and its own curves, along the line between the two charges' minima. A small v is a vacancy. These missed their lab check: half of 16 in HSE06 were 0.12 to 2.3 eV where the measured activation energy is under 0.09, so a high one doesn't show that the real capture is slow."], "members": [{"member": "F_O–H_i", "note": "It lies on site 1 of O's 4 kinds (1 Hf and 2 Zr at a mean 2.11 Å in the crystal). -1 is never the stable charge. Its own record has further notes."}, {"member": "Sc_Hf–H_i", "note": "-1 is never the stable charge. Its own record has further notes."}, {"member": "Ti_Hf–H_i", "note": "-1 is never the stable charge. Its own record has further notes. DD-r²SCAN's and r²SCAN's rest on an extended curve.", "r²SCAN": 0.01}, {"member": "Ga_Hf–H_i", "note": "-1 is never the stable charge. Its own record has further notes.", "HSE06": 0.01, "DD-r²SCAN": 0.0, "HISS": 0.01, "r²SCAN": 0.04}]}, {"quantity": "the classical barrier to capturing a hole, in eV, where the level is in the gap and the curves give one under 2.5", "methods_and_checks": ["DFT, in supercells of 120 to 224 sites, with the screened hybrid HSE06, r²SCAN with 1/ε∞ of exact exchange (DD-r²SCAN), the middle-range hybrid HISS and plain r²SCAN. Each has its own band edges and its own curves, along the line between the two charges' minima. A small v is a vacancy. These missed their lab check: half of 16 in HSE06 were 0.12 to 2.3 eV where the measured activation energy is under 0.09, so a high one doesn't show that the real capture is slow."], "members": [{"member": "F_O–H_i", "note": "It lies on site 1 of O's 4 kinds (1 Hf and 2 Zr at a mean 2.11 Å in the crystal). -1 is never the stable charge. Its own record has further notes. HSE06's is over 2.5."}, {"member": "Sc_Hf–H_i", "note": "-1 is never the stable charge. Its own record has further notes."}, {"member": "Ti_Hf–H_i", "note": "-1 is never the stable charge. Its own record has further notes."}, {"member": "Ga_Hf–H_i", "note": "-1 is never the stable charge. Its own record has further notes. HSE06's is not found, as the level stops moving."}]}]}